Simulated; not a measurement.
{"formula": "MgMnInCl5", "space_group": "C2/c", "property": "magnetic ground state among collinear orders", "method": {"name": "r²SCAN+U+rVV10 (U = 1.7 eV on Mn)", "program": "dft", "known_error": "On oxides and halides with a U in our tests, it told rightly whether a magnet has a net moment or is an antiferromagnet in 158 of 184, missed measured ordered moments by 0.3 μB on average, and gave an order to 10 of 11 that really have none. Its competing phases and elements may have used any of our builds. Put on one zero, their energies agreed within 0.13 meV per atom in nine of ten, but about one magnetic run in fifty ended in another state."}, "notes": ["The moments are spins alone, and a site's is that within a sphere whose radius is about 0.4 of its atom's shortest bond.", "In our tests on five chlorides and bromides, the gap in r²SCAN with a U was up to 1.5 eV too narrow."], "caution": "Some of these results are doubtful; see the notes after them.", "structure": {"cell": {"a": 8.499, "b": 11.422, "c": 9.144, "beta": 110.34}, "sites": [["Mg", "4a", 0, 0, 0], ["Mn", "4e", 0, 0.3201, 0.25], ["In", "4e", 0, 0.6654, 0.25], ["Cl", "4e", 0, 0.9274, 0.25], ["Cl", "8f", 0.1158, 0.1993, 0.1023], ["Cl", "8f", 0.2002, 0.4283, 0.452]], "relaxed_in": "r²SCAN+U+rVV10 (U = 1.7 eV on Mn)", "starting_structure": "a calculated one from the Alexandria database"}, "values": {"magnetic_order": "antiferromagnetic", "kind_of_order_is_decided_in_this_method": true, "net_moment_μB_per_formula_unit": 0.0, "site_moments_μB": {"Mn": [4.34, -4.34]}, "list_of_orders": [{"order": "the ground state's order (spins opposed in all of the Mn–Mn pairs at 5.29 Å and none at 6.15 Å)", "energy_meV_per_magnetic_atom": -0.8}, {"order": "spins opposed in half of the Mn–Mn pairs at 5.29 Å and half at 6.15 Å", "energy_meV_per_magnetic_atom": -0.7}, {"order": "spins opposed in all of the Mn–Mn pairs at 5.29 Å and half at 6.15 Å", "energy_meV_per_magnetic_atom": -0.6}, {"order": "spins opposed in none of the Mn–Mn pairs at 5.29 Å and all at 6.15 Å", "energy_meV_per_magnetic_atom": -0.6}, {"order": "parallel spins", "energy_meV_per_magnetic_atom": 0}]}, "ground_state": {"method": "r²SCAN+U+rVV10", "program": "dft", "energy_above_hull_meV_per_atom": 63}, "notes_on_the_results": {"notes": ["By their coarse meshes of k-points, the list's energies can be several meV off.", "The lowest orders that were compared lie within 1 meV per magnetic atom of each other, so in this method the crystal would order only below about 10 K, if at all, unless other pairs of spins couple more strongly.", "Spins are opposed in all of the Mn–Mn pairs at 5.29 Å and in none at 6.15 Å. The spins form alternating (100) layers, 4.0 Å apart.", "This is the lowest state found from ten collinear starts. The list's distances and energies, per Mn, are from rougher runs with fewer k-points, on the structure relaxed from parallel spins. With the full k-points, and relaxed only where that promised a gain, this state lies 0.8 meV per Mn below parallel spins. Relaxing this order promised next to no gain, so its structure is the one to which the parallel start relaxed. The list leaves out further states, from −0.5 up."]}}